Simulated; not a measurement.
{"formula": "C10H13ClN2O3S", "space_group": "P2_1", "property": "spin–orbit splittings at the band edges", "method": {"name": "r²SCAN with spin–orbit coupling", "program": "dft", "known_error": "In our tests on 11 semiconductors with no atom heavier than tellurium, r²SCAN's split-off energies were typically 5% under the measured ones (in Carrier and Wei, arXiv:cond-mat/0403409), while its gaps are usually too narrow, and its spin splittings have had only one test against measurement (Sakano et al., arXiv:1205.3005)."}, "notes": ["The bands, and so the gap, were made self-consistent with spin–orbit coupling, with no atom moved.", "Coordinates of k are in the reciprocal axes of the conventional cell.", "The remaining notes are on the crystal's structure and ground state.", "In a crystal of molecules, the gap in r²SCAN+rVV10 was typically 35 to 45% narrower than by G₀W₀ in our tests."], "values": {"r²SCAN_gap_without_the_coupling_eV": 3.9, "r²SCAN_gap_with_the_coupling_eV": 3.9, "valence_top_at": "Γ", "conduction_bottom_at": "zone-boundary point k = (0.5, 0, −0.5)", "valence_spin_splitting_meV": 0, "valence_spin_splitting_coefficient_α_eV_Å": "under 0.05", "conduction_spin_splitting_meV": 0, "conduction_spin_splitting_coefficient_α_eV_Å": "under 0.05"}, "structure": {"cell": {"a": 5.823, "b": 8.805, "c": 11.772, "beta": 99.4}, "sites": [["C", "2a", 0.0136, 0, 0.3753], ["C", "2a", 0.0485, 0.8851, 0.2987], ["C", "2a", 0.0749, 0.4044, 0.9907], ["C", "2a", 0.0694, 0.2474, 0.7036], ["C", "2a", 0.1438, 0.4778, 0.5498], ["C", "2a", 0.2277, 0.2253, 0.6289], ["C", "2a", 0.264, 0.3411, 0.5538], ["C", "2a", 0.2211, 0.8297, 0.7749], ["C", "2a", 0.3691, 0.4202, 0.1635], ["C", "2a", 0.3905, 0.9057, 0.8705], ["H", "2a", 0.0398, 0.1593, 0.7637], ["H", "2a", 0.1104, 0.1051, 0.3765], ["H", "2a", 0.1107, 0.1006, 0.0683], ["H", "2a", 0.0518, 0.8113, 0.8007], ["H", "2a", 0.1752, 0.5658, 0.49], ["H", "2a", 0.1749, 0.6018, 0.0751], ["H", "2a", 0.1921, 0.8984, 0.6963], ["H", "2a", 0.324, 0.1201, 0.6294], ["H", "2a", 0.3089, 0.308, 0.1849], ["H", "2a", 0.2882, 0.7196, 0.7532], ["H", "2a", 0.3762, 0.4916, 0.2398], ["H", "2a", 0.3294, 0.0185, 0.8909], ["H", "2a", 0.4061, 0.8379, 0.9493], ["O", "2a", 0.0952, 0.2654, 0.98], ["O", "2a", 0.3409, 0.7748, 0.1759], ["O", "2a", 0.3952, 0.0414, 0.245], ["N", "2a", 0.0838, 0.9881, 0.086], ["N", "2a", 0.1973, 0.4875, 0.0745], ["S", "2a", 0.2443, 0.9181, 0.2021], ["Cl", "2a", 0.4662, 0.3143, 0.4626]], "relaxed_in": "r²SCAN+rVV10", "starting_structure": "a measured one from the Crystallography Open Database"}, "ground_state": {"method": "r²SCAN+rVV10", "program": "dft", "energy_above_hull_meV_per_atom": 232, "magnetic_order": "none"}, "notes_on_the_results": {"notes": ["Without the coupling, neither edge is a threefold level that lies clear of the other bands, so no split-off energy is given.", "Spins at the valence edge: the band's two branches lie within 1 meV of each other. Near Γ they have no splitting that is linear in k, or one with a coefficient under 0.05 eV Å. The fit gives about 0.009, which is too small to be resolved here.", "Spins at the conduction edge: the band's two branches lie within 1 meV of each other. Near the zone-boundary point k = (0.5, 0, −0.5) they have no splitting that is linear in k, or one with a coefficient under 0.05 eV Å.", "The remaining notes are on the crystal's structure and ground state.", "Its volume ends 8% smaller than in the measured structure from which it began. The calculation leaves out thermal and zero-point expansion."]}, "run_times": {"this_property": ["r²SCAN single point, 2 runs (60 atoms): 16 s (16 k-points) and 39 s (72 k-points) on 16 vCPUs (Intel Xeon).", "r²SCAN single point with band energies, 2 runs (60 atoms, 16 k-points): 31 s (bands at 25 k-points) and 32 s (bands at 53 k-points) on 16 vCPUs (Intel Xeon).", "r²SCAN+SOC single point with band energies (60 atoms, 16 k-points, with a search for the band edges over many further k-points): 5.2 min on 16 vCPUs (Intel Xeon).", "Together these used 1.9 vCPU-hours."]}}